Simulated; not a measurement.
{"film": "amorphous InGaZnO₄", "defect": "an added O₂ molecule", "series": "O₂ molecules in amorphous InGaZnO₄, from site to site", "method": "Plane-wave PAW DFT in our DFT code, at the one k-point (¼, ¼, ¼) and at the film's own fixed lattice. r²SCAN found the structures, with the middle of a smooth cutoff at 330 eV in the searches and then at 540 eV. HSE06, DD-PBE0 and HISS are single points at those structures, at 510 eV. DD-PBE0 has 1/ε∞ = 0.276 of exact exchange, by the film's calculated ε∞, and HISS is a double range-separated hybrid. An even number of electrons was relaxed without spin, and then tested for a lower magnetic state in r²SCAN, but not in the hybrids. \"HSE06, relaxed\" is no single point, but has each structure converged again in HSE06. At each charge DFT relaxed starting structures about the site. Where a first round of those gave a form of the wanted sort, with an even number of electrons, a learned potential proposed more. The lowest form of that sort was taken, which needn't be the lowest in the cell. Where hops were searched, it then settled, step by step, into any lower minimum that it reaches with its charge kept, either over less than 0.2 eV or, if that minimum is no hop away, by a way no higher than its lowest hop. The film wasn't annealed about it. The two added O stay bonded: as a molecule at 0, a superoxide at −1 and a peroxide at −2. Unlike other even forms, the molecule was relaxed with spin, as a triplet, and has to keep at least 1.4 of its spin of 2 on its own atoms. Two separate added O may lie lower, and so may the charge −4, as two oxide ions. The first starts lay within about 3.5 Å of the chosen O, and were followed wherever they relaxed to. No dispersion correction was added, which would lower a molecule's energy in the film. Its turning and rattling are treated as harmonic vibrations, which is crude in a wide void. A formation energy has the Fermi level at the same method's conduction edge, counts O from ½O₂ at rest, and has Kumagai and Oba's correction for a charge's images. A level (q/q′) is the Fermi level at which those charges' lowest forms tie. Unless they say otherwise, levels are counted from the same method's conduction edge in the perfect cell, with its atoms at rest, so a positive one is in the band. The valence edge is that cell's highest filled level, and a level under it means that the holes would rather be in the band. Two charges' forms may lie at different places, and what is calculated from both then includes the energy of that move. The edges are from a 2×2×2 mesh through Γ. Electrons that spread over more than a quarter of the atoms are the band's, and give no value. Atoms' charges and spins, lengths and harmonic wavenumbers are r²SCAN's, the last with all but the defect's own atoms held. A free energy adds the ideal gases, those atoms' modes and an O₂'s spin states, less the chosen O's three modes for each O of the film that those atoms include or replace, and no other change in the film's vibrations or edges. To see whether the glass itself had relaxed, each of r²SCAN's forms was undone and relaxed, which can miss a gain. A form one hop away wasn't, and may include one. It's the end of a hop that was recorded, and others may end lower. In, Ga and Zn count as bonded to O, F or N within 2.65, 2.35 and 2.5 Å, and to Cl within 0.35 more. Two anions are bonded within 2.1 Å, or 2.3 with Cl. A metal's count of O leaves out an added O₂. Its bond to O is broken or made if it passes that length by 0.15 Å on both sides. Coordinates are in Å from the middle of the defect's anions, or from the O that has most of a lone hole, as are a form's distances to the chosen site and to other forms. The film's change leaves out any atom that is added or taken out, with its bonds.", "film's_making": "The film is modelled by 8 cubic, periodic and stoichiometric cells of 168 atoms, with no surface and no hydrogen of their own. A learned potential cooled each from a melt, at 10 K/ps from 1,900 to 700 K, at no pressure. r²SCAN relaxed the cells to zero pressure, though a cube keeps a shear stress of about 1 GPa, and aged them: it put a vacancy (neutral, and +2) or a proton at each O, or a hydride beside each metal atom, relaxed, undid that and relaxed again, and kept any form that was over 0.04 eV lower with no O–O or metal–metal bond. A wider search can still find lower ones. A sputtered or ALD film isn't made so, and its structure may differ.", "known_errors": "At 30 sites of ten such defects in three compositions, r²SCAN's search was repeated with up to twice the starts and other random shakes. Of their 55 forms, 51 kept their energy within 0.05 eV. The other four differed by 0.3 to 0.5 eV (20 to 35% of r²SCAN's mean gap), two each way, so a search can miss a lower form. In cells four times as large, relaxed again in r²SCAN at the lower cutoff and with no new search, 55 formation energies moved by 0.13 eV, and 39 levels by 0.12 (root mean squares; both about 9% of that gap). Those of charged added O, of two holes and of two trapped electrons moved by up to 0.5. At the same structures, 16 r²SCAN levels differed in VASP by 0.04 eV, and 47 formation energies by 0.08 (root mean squares; 3 and 6% of that gap). From each method's conduction edge, 27 two-electron levels of added O, and of N, F or Cl in an O's place, lay on average 0.60 eV higher in r²SCAN than in the RPA with G₀W₀'s edge, and 0.42 higher in HSE06 (20 and 14% of G₀W₀'s gap). DD-PBE0's and HISS's differed from the RPA's by 2 and 4% of it (root mean squares).", "lab_check": "No energy or level of this defect in an amorphous film was compared with a measurement, so those and their trends with composition are unchecked. We found no sound measured energy of a peroxide of In, Ga or Zn. In crystals, the enthalpies of making Li₂O₂, SrO₂ and BaO₂ from their metals' oxides and O₂ were compared with measured ones, at 298 K and with r²SCAN's harmonic modes. HSE06's were too high by 0.29 eV for each added O (a root mean square; 49% of their size), which misses our bar of 0.2 eV, DD-PBE0's by 49%, HISS's by 41% and r²SCAN's by 27%. HSE06's changes between metals were off by 17% of the measured changes, within our bar of 50%. HSE06's gap of amorphous InGaZnO₄ is 21% under measured ones, and DD-PBE0's and HISS's are 8 to 9% over.", "cell": {"atoms": "In24 Ga24 Zn24 O96", "side_Å": 12.84, "film's_density_g/cm³": 5.84}, "site": "cell 5, site 86, an O that was chosen beside its cell's widest void", "cell's_gap_eV": {"r²SCAN": 1.36, "HSE06": 2.48, "DD-PBE0": 3.43, "HISS": 3.39, "HSE06, relaxed": 2.52}, "calculated_static_permittivity_in_the_correction": 13.1, "charges": [{"charge": "0", "starting_structures": "28, of which 4 shared their charge with a band, or had another spin on the molecule", "it_is": "a triplet O₂ molecule", "bonds": ["O–O at 1.224 Å"], "its_anions": [{"atom": "O", "its_metals_(and_how_many_O_each_has)": "Zn at 2.47 Å (4 O)", "Bader_charge_e": -0.07, "spin": 0.88}, {"atom": "O", "its_metals_(and_how_many_O_each_has)": "In at 2.52 Å (6 O), In at 2.59 Å (5 O)", "Bader_charge_e": -0.17, "spin": 0.78}], "from_the_chosen_site_Å": 2.7, "film's_change": {"furthest_move": "O by 0.21 Å"}, "atoms_within_3.5_Å_xyz": "O -0.33 0.09 -0.51; O 0.33 -0.09 0.51; O 1.99 1.07 -1.53; O -0.14 2.17 1.72; In -0.25 -2.25 1.66; Zn -1.41 -1.85 -1.58; In 2.79 -0.43 -0.23; Ga -1.56 1.11 2.19; O 0.37 -1.63 -2.39; O -1.36 -0.66 2.52; O -1.48 2.34 -1.00; O 1.99 -2.24 0.33; O -2.80 -0.61 -1.02; O -0.63 -3.00 -0.21; O 2.71 1.24 1.19; Ga -2.91 1.26 -0.68; In 0.25 2.33 -2.28", "its_own_atoms'_wavenumbers_cm⁻¹": [1438, 244, 221, 215, 184, 127], "formation_energy_eV": {"r²SCAN": 0.78, "HSE06": 1.35, "DD-PBE0": 1.34, "HISS": 1.3, "HSE06, relaxed": 1.31}, "to_add_for_a_free_energy_eV": {"against": "0.2 bar of O₂", "100 °C": 0.67, "250 °C": 0.91}}, {"charge": "−1", "starting_structures": "14, of which 1 shared their charge with a band, or had another spin on the molecule", "it_is": "a superoxide ion", "bonds": ["O–O at 1.322 Å"], "its_anions": [{"atom": "O", "its_metals_(and_how_many_O_each_has)": "none", "Bader_charge_e": -0.38, "spin": 0.5}, {"atom": "O", "its_metals_(and_how_many_O_each_has)": "In at 2.30 Å (6 O), In at 2.38 Å (5 O)", "Bader_charge_e": -0.45, "spin": 0.39}], "from_the_chosen_site_Å": 2.51, "film's_change": {"furthest_move": "O by 0.97 Å", "move_over_0.5_Å": "1 O", "bonds_broken": "1 In–O"}, "atoms_within_3.5_Å_xyz": "O -0.39 0.51 -0.13; O 0.39 -0.51 0.13; Ga -1.44 0.95 1.94; In -0.11 -2.29 1.50; O -0.03 2.12 1.75; O 2.05 0.92 -1.63; In 2.73 -0.61 -0.30; O -1.24 -0.77 2.47; Zn -1.30 -2.04 -1.65; O -2.72 -0.82 -1.12; O 0.47 -1.82 -2.44; In 0.22 2.08 -2.28; O 2.77 1.07 1.13; Ga -2.88 1.06 -0.86; O 2.11 -2.49 0.28; O -0.54 -3.23 -0.29; Zn 2.49 2.34 -0.29; O -1.87 2.30 -1.74; O -3.05 1.27 1.02", "its_own_atoms'_wavenumbers_cm⁻¹": [1161, 448, 253, 238, 192, 164], "highest_filled_Kohn–Sham_level,_where_it's_over_the_valence_edge_and_lies_at_the_defect,_from_the_conduction_edge_eV": {"r²SCAN": -0.97, "HSE06": -2.16, "DD-PBE0": -3.13}, "formation_energy_eV": {"r²SCAN": 0.1, "HSE06": 0.42, "DD-PBE0": 0.0, "HISS": -0.06}, "of_which_the_images'_correction_in_r²SCAN_eV": 0.08, "to_add_for_a_free_energy_eV": {"against": "0.2 bar of O₂", "100 °C": 0.7}}, {"charge": "−2", "starting_structures": "40", "it_is": "a peroxide ion", "bonds": ["O–O at 1.476 Å"], "its_anions": [{"atom": "O", "its_metals_(and_how_many_O_each_has)": "Ga at 1.97 Å (3 O), Zn at 2.09 Å (3 O), Zn at 2.25 Å (4 O)", "Bader_charge_e": -0.73}, {"atom": "O", "its_metals_(and_how_many_O_each_has)": "In at 2.22 Å (5 O), In at 2.27 Å (5 O), Zn at 2.37 Å (3 O)", "Bader_charge_e": -0.72}], "from_the_chosen_site_Å": 4.04, "film's_change": {"furthest_move": "O by 0.86 Å", "move_over_0.5_Å": "1 O, 1 Ga and 1 In", "bonds_broken": "1 In–O, 1 Ga–O and 1 Zn–O", "bonds_made": "2 In–O"}, "its_own_atoms'_wavenumbers_cm⁻¹": [879, 528, 426, 368, 321, 292], "highest_filled_Kohn–Sham_level,_where_it's_over_the_valence_edge_and_lies_at_the_defect,_from_the_conduction_edge_eV": {"HSE06, relaxed": -2.17}, "formation_energy_eV": {"r²SCAN": -0.25, "HSE06": -0.22, "DD-PBE0": -1.07, "HISS": -1.22, "HSE06, relaxed": -0.31}, "of_which_the_images'_correction_in_r²SCAN_eV": 0.41, "to_add_for_a_free_energy_eV": {"against": "0.2 bar of O₂", "100 °C": 0.79}}], "between_the_charges'_forms_in_r²SCAN_Å": {"0 and −1": 0.2, "0 and −2": 4.8, "−1 and −2": 4.8}, "levels_from_the_conduction_edge_eV": {"(0/−2)": {"r²SCAN": -0.51, "HSE06": -0.79, "DD-PBE0": -1.2, "HISS": -1.26, "HSE06, relaxed": -0.81}, "(0/−1)": {"r²SCAN": -0.68, "HSE06": -0.93, "DD-PBE0": -1.33, "HISS": -1.35}, "(−1/−2)": {"r²SCAN": -0.35, "HSE06": -0.64, "DD-PBE0": -1.07, "HISS": -1.16}}, "correlation_energy_U,_the_second_electron's_level_less_the_first's_eV": {"r²SCAN": 0.33, "HSE06": 0.29, "DD-PBE0": 0.27, "HISS": 0.19}, "stablest_of_these_charges_at_the_conduction_edge,_before_any_hop": {"r²SCAN": "−2", "HSE06": "−2", "DD-PBE0": "−2", "HISS": "−2", "HSE06, relaxed": "−2"}, "those_methods_agree_on_it": true, "notes": ["At charge −1, relaxing in HSE06 led to another structure, with a move of 0.8 Å, so that has no value."], "note_on_the_runs": "A run of rough relaxations has up to four, with the time of all and the steps of the longest.", "run_times": ["rough r²SCAN relaxations of a search, in our DFT code, 7 runs (170 atoms): 788 to 1,825 s each on 8 vCPUs (AMD EPYC, Intel Xeon).", "rough r²SCAN relaxations of a search, in our DFT code, 28 runs (168 to 170 atoms): 52 to 886 s each on 4 vCPUs (AMD EPYC, Intel Xeon).", "relaxations with a learned potential, and not DFT, 2 runs (170 atoms): 6 to 7 s each on one shared H100.", "r²SCAN relaxation and single point, in our DFT code (170 atoms): 397 s on 16 vCPUs (AMD EPYC).", "single points in HSE06, DD-PBE0, HISS, with the search for lower states, in our DFT code, 3 runs (170 atoms): 40 to 221 s each on one H100.", "HSE06 relaxation and single point, in our DFT code, 3 runs (170 atoms): 27 to 85 s each on one H100.", "r²SCAN force constants by finite differences, in our DFT code, 4 runs (168 to 170 atoms): 253 to 2,605 s each on 8 vCPUs (AMD EPYC, Intel Xeon).", "r²SCAN relaxation and single point, in our DFT code, 2 runs (170 atoms): 475 to 1,124 s each on 8 vCPUs (Intel Xeon).", "the molecule O₂ in each method, in our DFT code (2 atoms): 231 s on 8 vCPUs (AMD EPYC).", "r²SCAN relaxation and single point, in our DFT code (168 atoms): 12 s on one H200.", "single points in HSE06, DD-PBE0, HISS, with the search for lower states, in our DFT code (168 atoms): 46 s on one H200.", "HSE06 relaxation and single point, in our DFT code (168 atoms): 19 s on one H200.", "single points in r²SCAN, HSE06, DD-PBE0, HISS, with the search for lower states, in our DFT code (168 atoms): 130 s on one H100.", "single points in HSE06, with the search for lower states, in our DFT code (168 atoms): 35 s on one H200."]}